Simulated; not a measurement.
{"formula": "Sc4AsPS2", "space_group": "P2/m", "property": "electric field gradients and quadrupole couplings", "method": {"name": "r²SCAN", "program": "dft", "known_error": "In our tests on 74 crystals, 83 quadrupole couplings of various elements lay typically 10% from the measured ones, and within 25% four times in five, though small ones can be far off."}, "notes": ["The gradients are for atoms at rest. Vzz is the tensor's principal value of largest size. A coupling is the size of eQVzz/h, for the isotope's tabulated quadrupole moment Q (Stone, IAEA, INDC(NDS)-0833, 2021). A site's number counts its element's sites in the structure's order."], "caution": "Some of these results are doubtful; see the notes after them.", "structure": {"cell": {"a": 6.507, "b": 3.75, "c": 6.509, "beta": 109.41}, "sites": [["Sc", "2m", 0.2432, 0, 0.7419], ["Sc", "2n", 0.2474, 0.5, 0.2552], ["As", "1a", 0, 0, 0], ["P", "1f", 0, 0.5, 0.5], ["S", "1e", 0.5, 0.5, 0], ["S", "1g", 0.5, 0, 0.5]], "relaxed_in": "r²SCAN", "starting_structure": "a calculated one from the Alexandria database"}, "values": {"sites": {"Sc1": {"Vzz_1e21_V_per_m2": 0.19, "asymmetry": 0.17, "isotope": "45Sc", "quadrupole_coupling_size_MHz": 1.0, "highest_NQR_line_MHz": 0.214}, "Sc2": {"Vzz_1e21_V_per_m2": 0.18, "asymmetry": 0.22, "isotope": "45Sc", "quadrupole_coupling_size_MHz": 0.979, "highest_NQR_line_MHz": 0.209}, "As": {"Vzz_1e21_V_per_m2": 0.36, "asymmetry": 0.17, "Vzz_axis": "at 47° to its shortest bond (to Sc)", "isotope": "75As", "quadrupole_coupling_size_MHz": 2.68, "highest_NQR_line_MHz": 1.35}, "P": {"Vzz_1e21_V_per_m2": 0.31, "asymmetry": 0.28}, "S1": {"Vzz_1e21_V_per_m2": -0.74, "asymmetry": 0.69, "isotope": "33S", "quadrupole_coupling_size_MHz": 1.24, "highest_NQR_line_MHz": 0.665}, "S2": {"Vzz_1e21_V_per_m2": -0.57, "asymmetry": 0.67, "isotope": "33S", "quadrupole_coupling_size_MHz": 0.954, "highest_NQR_line_MHz": 0.512}}}, "ground_state": {"method": "r²SCAN", "program": "dft", "energy_above_hull_meV_per_atom": 9, "magnetic_order": "none"}, "notes_on_the_results": {"notes": ["At As, a coarser mesh of k-points changes the gradient by 13%.", "By Löwdin's projections, As's p orbital along the axis of Vzz holds 1.40 electrons, and the two across it 1.38 each on average. These counts move charge from anions to cations, so they compare only between sites with like neighbours, and to about 0.03 electron. In our tests an imbalance of under 0.2 electron followed the gradient poorly.", "At Sc1, Sc2, P, S1 and S2, a coarser mesh of k-points may change the gradient by up to a quarter, or by 0.04 × 10²¹ V/m² where it is small."]}, "run_times": {"this_property": ["r²SCAN single point with electric field gradients, 2 runs (8 atoms): 17 s (1,260 k-points) and 30 s (2,662 k-points) on 16 vCPUs (AMD EPYC).", "r²SCAN single point (8 atoms, 616 k-points): 11 s on 16 vCPUs (AMD EPYC).", "Together these used 15 vCPU-minutes."]}}